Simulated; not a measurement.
{"formula": "ScMnGa", "space_group": "P6_3/mmc", "property": "electric field gradients and quadrupole couplings", "method": {"name": "r²SCAN", "program": "dft", "known_error": "In our tests on 74 crystals, none a known magnet or with a U, 83 quadrupole couplings lay typically 10% from the measured ones, but small ones can be far off, and in four salts with nearly degenerate d orbitals Fe's Mössbauer splittings were mostly 1.6 to 3 times too large."}, "notes": ["The gradients are for atoms at rest. Vzz is the tensor's principal value of largest size. A coupling is the size of eQVzz/h, for the isotope's tabulated quadrupole moment Q (Stone, IAEA, INDC(NDS)-0833, 2021).", "The gradients are those of the magnetic state, whose order, uneven filling of the orbitals or slight distortion can give a site a gradient or an asymmetry that the structure's symmetry forbids. Where it makes a site's atoms differ, the largest is given. An NQR line leaves out the hyperfine field of that order, which would split it.", "The remaining notes are on the crystal's structure and ground state.", "A non-collinear magnetic order, of which none was calculated, may be lower.", "r²SCAN can give a metal moments that are too large, or that the real one lacks, and can choose the wrong order.", "r²SCAN's large moments on Mn made several metals' volumes over 5% too large in our tests."], "caution": "Some of these results are doubtful; see the notes after them.", "values": {"sites": {"Sc": {"Vzz_1e21_V_per_m2": -2.3, "asymmetry": 0.01, "isotope": "45Sc", "quadrupole_coupling_size_MHz": 12.3, "highest_NQR_line_MHz": 2.63}, "Mn": {"Vzz_1e21_V_per_m2": 6.19, "asymmetry": 0.15, "isotope": "55Mn", "quadrupole_coupling_size_MHz": 49.4, "highest_NQR_line_MHz": 14.7}, "Ga": {"Vzz_1e21_V_per_m2": 8.33, "asymmetry": 0.17, "Vzz_axis": "along c", "isotope": "69Ga", "quadrupole_coupling_size_MHz": 34.5, "highest_NQR_line_MHz": 17.3}}}, "structure": {"cell": {"a": 4.473, "c": 6.107}, "sites": [["Sc", "2a", 0, 0, 0], ["Mn", "2c", "1/3", "2/3", 0.25], ["Ga", "2d", "1/3", "2/3", 0.75]], "relaxed_in": "r²SCAN", "starting_structure": "a calculated one from the Alexandria database"}, "ground_state": {"method": "r²SCAN", "program": "dft", "energy_above_hull_meV_per_atom": 39, "magnetic_order": "antiferromagnetic"}, "notes_on_the_results": {"notes": ["By Löwdin's projections, Ga's p orbital along the axis of Vzz holds 0.92 electrons, and the two across it 1.06 each on average. These counts move charge from anions to cations, so they compare only between sites with like neighbours, and to about 0.03 electron. In our tests an imbalance of under 0.2 electron followed the gradient poorly.", "At Sc and Mn, a coarser mesh of k-points may change the gradient by up to a quarter, or by 0.04 × 10²¹ V/m² where it is small.", "The remaining notes are on the crystal's structure and ground state.", "The crystal lies 39 meV per atom above another structure of this formula, one from our own calculations in space group P-62m.", "In its magnetic order, a distortion strains the crystal by up to 0.4% and shifts atoms by up to 0.05 Å, which is averaged out in the structure that is given."]}, "run_times": {"this_property": ["r²SCAN single point with electric field gradients, 2 runs (24 atoms, spin-polarised): 78 s (250 k-points) and 1.7 min (420 k-points) on 16 vCPUs (Intel Xeon).", "r²SCAN single point (24 atoms, 288 k-points, spin-polarised): 2.0 min on 16 vCPUs (Intel Xeon).", "Together these used 80 vCPU-minutes."]}}